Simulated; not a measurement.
{"fragment": "SiH2I2", "formula": "SiH2I2", "covered_by": "iPr-amd*, 2 in the cell, or 1.3 a nm²", "abbreviations": {"iPr-amd": "N,N'-diisopropylacetamidinate, C8H17N2"}, "face": "CoSi(100)", "about": "Part of a network of reactions for the thermal atomic layer deposition of CoSi on itself. The slab was cut from the crystal at rev-vdW-DF2's lattice (a = 4.419 Å), and is 7.5 Å thick, with its lowest 50% of atoms held and Co and Si outermost. In rev-vdW-DF2 it had the lowest surface energy, by only 1 to 3%, of 29 endings of 6 low-index faces that aren't polar, each in its smallest cell, at chemical potentials midway between those of the film's equilibria with its two neighbouring solids. In rev-vdW-DF2's tests of this slab with Cl, CO and an adatom, a finer k-mesh than the energies' moved an energy of adsorption by up to 0.008 eV (0.5%), a wider cell (where the site was the same) by 0.005 eV (0.3%), and more held layers by 0.01 eV (0.7%), where the percentages are of those energies' mean size. The clean slab has no moment in rev-vdW-DF2, but r²SCAN+rVV10 has a magnetic state that is 20 meV an atom lower, which isn't used.", "method": "Plane-wave PAW DFT in our DFT code. rev-vdW-DF2 made the structures and vibrations, from starts that learned potentials proposed, and r²SCAN+rVV10, optB88-vdW and RPBE are single points on those structures. optB88-vdW is close kin to rev-vdW-DF2, so their agreement shows little. RPBE has no dispersion, so it binds large fragments too weakly, to the slab and to each other. A star marks what is adsorbed. Energies are electronic, with no zero-point energy unless they say so. PET-MAD ran with D3 dispersion. The slab is Co64Si64, with its lowest 64 atoms held, in a cell of 1.56 nm² by 27.5 Å, with a dipole correction. Its k-mesh is 2×2 shifted for structures and 2×2 shifted for energies, which are extrapolated from a Gaussian smearing of 0.2 eV. Each energy had a search for lower electronic states. rev-vdW-DF2's also tested for a magnet, and the other methods have spin only where it found one. In a bond or a structure the slab's atoms are marked (s) and the layer's (l), and z is from the slab's highest atom under the layer alone. Atoms count as bonded within 1.22 times the sum of their covalent radii plus 0.1 Å, and hollows of different stacking aren't told apart. Wavenumbers are with the slab held still, so by the reduced mass the stretch of a bond to one of its atoms is too low, by up to about half where that atom is much the lighter. The layer is held still too, so the stretch of a heavy atom's bond to one of its light atoms can be several times too low. The layer's copies are spectators, and whatever the equation names is added to them. Every structure has that same count, which stay whole on the slab but are arranged anew, and its energy is taken against the layer alone, as its own search arranged it, which needn't be the lowest way. What is added can squeeze the spectators into the rest of a small cell, which can cost more than on a wide face at this coverage. Only a metal atom that is added, bare or in a complex, may bond to spectators, and not if one of its ligands is their like. Any other bond to one counts as another species, and so as another step. Whether such a layer would form, or last at a process's temperature, isn't tested here.", "the_layer_alone_in_rev-vdW-DF2": {"copies_by_their_bonds": {"N to 1 Co; N to 1 Si": 2}}, "known_errors": ["Against 9 binding energies of H, O and small molecules on Ru, Rh and Ir, derived from measurements, the mean absolute error was 0.33 eV (29% of the mean size) in rev-vdW-DF2, 0.49 (43%) in r²SCAN+rVV10, 0.33 (29%) in optB88-vdW and 0.29 (25%) in RPBE. In rev-vdW-DF2, all of them were too strong. RPBE's error is mostly that of NH₃ and two alkanes, which it binds too weakly or not at all. In rev-vdW-DF2, 7 differences between them of over 0.2 eV (0.61 on average) were 25% off, and 100% had the right sign. So rev-vdW-DF2 missed our pass mark (0.2 eV and 25%, with differences under 50% off and 85% right in sign). Trends between faces are barely tested. No measured case had a halogen, a precursor or a large ligand, or was on Mo or a compound.", "That check is of clean faces. Among spectators only two values were checked, water's binding among O on Ru and CO's barrier to burning among O on Rh (with 0.44 of a layer, against the measured 0.5), and the mean absolute error was 0.18 eV (20% of the mean size) in rev-vdW-DF2, 0.33 (37%) in r²SCAN+rVV10, 0.18 (21%) in optB88-vdW and 0.27 (30%) in RPBE. These are too few for a pass.", "A lower arrangement may exist. A fragment that is no step's reactant has seldom had such a start.", "Of 161 random states and tops on covered faces, a search twice as long from another seed found one lower by over 0.1 eV for 29 (18%), by 1.12 eV at most, and only a higher one for 25. It found one for 1 of the 2 that had none.", "In 14 random cases with no spin in the narrower cells, VASP's r²SCAN+rVV10 gave the saddles' heights over their two ends within 0.008 eV of this program's on average (1.0% of their mean size), and 0.04 eV at worst."], "search": "The learned potential PET-MAD relaxed 56 starts, and then 32 changes to the lowest. The starts brought the free molecule down onto the layer or into a hole in it, or took its poses from the clean face, so a lower form may lie behind a barrier. Some were set aside, as it broke up (5 starts). Another learned potential relaxed the lowest again. DFT relaxed 5 of the proposed structures.", "reaction": "SiH2I2(g) → SiH2I2*", "its_energy_eV": {"covered": {"rev-vdW-DF2": -2.1, "r²SCAN+rVV10": -2.39, "optB88-vdW": -2.09, "RPBE": -0.2, "range": "2.19 eV, 129% of their mean size (0.30 eV without RPBE)", "signs": "agree"}, "clean": {"rev-vdW-DF2": -2.5, "r²SCAN+rVV10": -2.73, "optB88-vdW": -2.39, "RPBE": -1.22}}, "rise_from_the_clean_face_eV": {"rev-vdW-DF2": 0.4, "r²SCAN+rVV10": 0.35, "optB88-vdW": 0.3, "RPBE": 1.02, "range": "0.72 eV, 139% of their mean size (0.10 eV without RPBE)", "signs": "agree"}, "entrance": "PET-MAD pressed the molecule through the layer onto the slab and lifted it off in several ways, and DFT relaxed only the highest point of the lowest one or two, with the height of its centre held and springs that keep its bonds from stretching far, which can raise it. A point whose layer then moved by over 0.8 Å is passed over, so the easiest way in may be lower. It lay 5.9 Å from the slab, and at -0.27 eV against the free molecule in rev-vdW-DF2. So no clear barrier over the gas was seen, but the potential may hide one further in. The layer moved by up to 0.3 Å in that relaxation, so a point further in may lie higher.", "in_rev-vdW-DF2": {"bonded": "Si to 1 Co; H to 1 Co; I to 1 Co", "bonded_on_the_clean_face": "I to 1 Co; Si to 1 Co and 1 Si; H to 1 Co; I to 1 Co and 1 Si", "bonds_to_the_slab_Å": {"Si2–Co(s)": [2.19], "H3–Co(s)": [1.54], "I5–Co(s)": [2.56]}, "own_bonds_Å": {"I1–Si2": 2.57, "Si2–H3": 1.82, "Si2–H4": 1.5, "Si2–I5": 2.68}, "bader_charge_e": -0.24, "bader_charges_e": {"I1": -0.49, "Si2": 1.49, "H3": -0.29, "H4": -0.64, "I5": -0.31}, "work_function_eV": {"the_layer_alone": 3.44, "with_it": 3.85}, "wavenumbers_cm-1": "37 54 58 77 94 121 216 255 357 457 637 734 762 1741 2078", "to_the_nearest_spectators_Å": ["I1–H(l) 2.83", "I1–H(l) 2.88"], "structure_Å": "I1 0.00 0.00 4.16; Si2 -1.24 0.55 1.98; H3 -0.01 1.72 1.31; H4 -2.24 1.50 2.58; I5 -2.72 -1.67 2.26; Co(s) -0.46 1.05 -0.01; Co(s) -3.54 -2.05 -0.13; H(l) 1.20 2.30 3.05; H(l) 2.37 -1.34 3.25"}, "notes": ["Some of the clean face's values are from a cell of another width."], "doubts": ["Some of these results are doubtful; see the notes after them."], "notes_on_the_results": {"doubts": ["In rev-vdW-DF2 1 of 4 starts of SiH2I2* on the clean face didn't stay as they were. The lowest of those became SiHI2* + H*, 0.06 eV below the given state, which may be short-lived.", "On PET-MAD 35 of 112 starts of SiH2I2* on the clean face broke up, so it may split as it lands. Its state is only the lowest that stayed whole."]}, "run_times": ["a search for a fragment's layers with the learned potential PET-MAD (236 atoms): 4,004 s on 16 vCPUs (AMD EPYC).", "anneals by molecular dynamics, and relaxations with a learned potential, and not DFT (182 atoms): 47 s on one shared H100.", "relaxations with a learned potential, and not DFT, 2 runs (182 to 187 atoms): 1 to 3 s each on one shared H100.", "rev-vdW-DF2 relaxation of a slab in our DFT code, 9 runs (182 to 187 atoms): 278 to 606 s each on 16 vCPUs (AMD EPYC).", "rev-vdW-DF2 single point on a slab in our DFT code, with a search for lower electronic states, 7 runs (182 to 187 atoms): 48 to 5,221 s each on 16 vCPUs (AMD EPYC, Intel Xeon).", "a search for a fragment's poses with the learned potential PET-MAD (133 atoms): 1,487 s on 16 vCPUs (AMD EPYC).", "a search for a fragment's poses among spectators with the learned potential PET-MAD (187 atoms): 2,267 s on 16 vCPUs (Intel Xeon).", "r²SCAN+rVV10 single point on a slab in our DFT code, with a search for lower electronic states, 4 runs (182 to 187 atoms): 302 to 758 s each on 16 vCPUs (AMD EPYC, Intel Xeon).", "optB88-vdW single point on a slab in our DFT code, with a search for lower electronic states, 4 runs (182 to 187 atoms): 57 to 162 s each on 16 vCPUs (AMD EPYC, Intel Xeon).", "RPBE single point on a slab in our DFT code, with a search for lower electronic states, 4 runs (182 to 187 atoms): 49 to 107 s each on 16 vCPUs (AMD EPYC, Intel Xeon).", "rev-vdW-DF2 force constants of an adsorbate by finite differences in our DFT code (187 atoms): 981 s on 16 vCPUs (Intel Xeon).", "rev-vdW-DF2 relaxation with a molecule's height held in our DFT code, with the learned potential PET-MAD choosing the steps, 2 runs (187 atoms): 241 to 465 s each on 16 vCPUs (AMD EPYC, Intel Xeon)."]}